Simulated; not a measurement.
{"formula": "MnSbSe4", "space_group": "C2/m", "property": "phonon spectrum", "method": {"name": "harmonic phonons by finite displacements in r²SCAN+rVV10", "program": "The DFT code for the forces and phonopy 4.13 for the interpolation, with our own scripts for the force constants and sums", "known_error": "In our tests on crystals that r²SCAN makes magnetic metals, the highest optical frequency at Γ, without any longitudinal shift, was typically 4% from the measured one and at worst 19% (12 crystals), but it gave a stable ferromagnet (hcp Co) a large imaginary mode in two programs."}, "notes": ["The force constants are from frozen waves at 6 distinct wavevectors, on a superlattice that is at least 7 Å across. The softest waves were calculated again with more k-points.", "The electrons are smeared by 0.15 eV, which weakens any anomaly that comes from the Fermi surface.", "The sums over the modes are given whether or not the crystal survives to each temperature, and leave out anharmonicity, thermal expansion, the electrons' part and the spins' part.", "The k-points can move a metal's low modes far: in our tests a denser mesh raised one by half in one metal, and made a large imaginary one real in another.", "An instability that the Fermi surface causes between the calculated wavevectors could be missed, as could a weak one to a uniform strain.", "The Debye temperature is that of a Debye spectrum with the same mean frequency, and can lie far from the usual one, which rests on the sound waves.", "The dispersion's lines are in the reciprocal axes of the conventional cell, and run from Γ up to the wave that doubles the primitive cell. A point with * is interpolated, which is least sure for the lowest branches, and can make a real mode imaginary. On a superlattice under 10 Å across, a low mode with * can be off by half or more, as one was in our test of HfVGe.", "Wavevectors q are in the reciprocal axes of the conventional cell.", "The values leave out spin–orbit coupling.", "The remaining notes are on the crystal's structure and ground state.", "Without a U, r²SCAN+rVV10 can turn an insulating sulfide or selenide with moments into a metal, as r²SCAN did GaV₄S₈ in our tests, though most such metals had no gap in HSE06 either.", "r²SCAN+rVV10 can give a metal moments that are too large, or that the real one lacks, and can choose the wrong order."], "caution": "Some of these results are doubtful; see the notes after them.", "structure": {"cell": {"a": 12.089, "b": 3.7, "c": 6.517, "beta": 99.99}, "sites": [["Mn", "2a", 0, 0, 0], ["Sb", "2d", 0, 0.5, 0.5], ["Se", "4i", 0.129, 0, 0.3413], ["Se", "4i", 0.3804, 0, 0.1043]], "relaxed_in": "r²SCAN+rVV10", "starting_structure": "a calculated one from the Alexandria database"}, "values": {"has_imaginary_modes": false, "highest_frequency_cm-1": 279, "optical_frequencies_at_gamma_cm-1": [80, 81, 124, 126, 142, 143, 146, 150, 160, 172, 174, 190, 211, 262, 279], "frequencies_at_zone_boundary_cm-1": {"q = (1, 0, 0)": [22, 24, 43, 74, 83, 124, 131, 140, 142, 145, 151, 158, 172, 172, 190, 213, 267, 278], "q = (1, 0, 1/2)": [30, 54, 59, 68, 91, 93, 127, 139, 141, 144, 152, 157, 175, 181, 211, 219, 242, 268], "q = (0, 0, 1/2)": [37, 55, 56, 63, 93, 96, 129, 138, 140, 145, 152, 158, 176, 183, 208, 216, 243, 268], "q = (1/2, 1/2, 0)": [54, 87, 91, 104, 111, 127, 129, 131, 141, 148, 149, 166, 166, 180, 196, 222, 245, 255], "q = (1/2, 1/2, 1/2)": [59, 75, 83, 93, 122, 127, 133, 134, 144, 148, 157, 160, 161, 165, 181, 224, 255, 266]}, "dispersion_cm-1": {"(ζ, 0, 0)": {"ζ = 0": [0, 0, 0, 80, 81, 124, 126, 141, 143, 146, 150, 160, 172, 174, 190, 211, 262, 279], "ζ = 1/4*": [8, 9, 16, 80, 81, 125, 125, 141, 144, 145, 150, 159, 172, 174, 190, 211, 263, 279], "ζ = 1/2*": [15, 17, 31, 77, 82, 125, 127, 140, 144, 145, 151, 159, 172, 173, 190, 212, 265, 278], "ζ = 3/4*": [20, 22, 40, 75, 83, 124, 130, 140, 143, 145, 151, 158, 172, 173, 190, 212, 266, 278], "ζ = 1": [22, 24, 43, 74, 83, 124, 131, 140, 142, 145, 151, 158, 172, 172, 190, 213, 267, 278]}, "(0, ζ, 0)": {"ζ = 0": [0, 0, 0, 80, 81, 124, 126, 141, 143, 146, 150, 160, 172, 174, 190, 211, 262, 279], "ζ = 1/4*": [42, 55, 82, 82, 109, 121, 129, 137, 140, 143, 154, 158, 173, 180, 185, 229, 246, 264], "ζ = 1/2*": [54, 87, 91, 103, 112, 126, 129, 130, 142, 149, 149, 165, 166, 180, 196, 222, 245, 255], "ζ = 3/4*": [47, 59, 80, 82, 110, 127, 135, 137, 140, 141, 154, 157, 172, 180, 184, 229, 248, 264], "ζ = 1": [22, 24, 43, 74, 83, 124, 131, 140, 142, 145, 151, 158, 172, 172, 190, 213, 267, 278]}, "(0, 0, ζ)": {"ζ = 0": [0, 0, 0, 80, 81, 124, 126, 141, 143, 146, 150, 160, 172, 174, 190, 211, 262, 279], "ζ = 1/8*": [7, 17, 27, 78, 79, 124, 126, 141, 144, 144, 149, 161, 170, 177, 195, 210, 260, 277], "ζ = 1/4*": [17, 33, 52, 72, 75, 121, 127, 140, 141, 144, 148, 164, 167, 181, 203, 210, 255, 273], "ζ = 3/8*": [29, 47, 62, 69, 75, 111, 129, 139, 140, 145, 150, 161, 172, 183, 209, 212, 248, 269], "ζ = 1/2": [37, 55, 56, 63, 93, 96, 129, 138, 140, 145, 152, 158, 176, 183, 208, 216, 243, 268]}}, "density_of_states": {"bin_width_cm-1": 20, "percent_of_modes": [0, 3, 6, 7, 8, 6, 16, 18, 15, 5, 3, 4, 6, 5]}, "mean_frequency_cm-1": 146, "mean_frequency_by_element_cm-1": {"Mn": 212, "Sb": 126, "Se": 134}, "debye_temperature_of_the_mean_frequency_K": 280, "widest_gap_cm-1": 0, "zero_point_energy_meV_per_atom": 27.1, "vibrational_free_energy_meV_per_atom": {"50 K": 26, "100 K": 22, "200 K": 0, "298 K": -33, "600 K": -178, "1000 K": -430}, "vibrational_entropy_J_per_K_mol_atoms": {"50 K": 4.6, "100 K": 13.6, "200 K": 27.6, "298 K": 36.9, "600 K": 53.9, "1000 K": 66.6}, "isochoric_heat_capacity_J_per_K_mol_atoms": {"50 K": 8.6, "100 K": 17.3, "200 K": 22.5, "298 K": 23.8, "600 K": 24.6, "1000 K": 24.8}, "isochoric_specific_heat_at_298_K_J_per_g_K": 0.29, "mean_on_site_force_constant_N_per_m": {"Mn": 160, "Sb": 139, "Se": 94}, "rms_displacement_along_one_axis_at_298_K_Å": {"Mn": 0.095, "Sb": 0.105, "Se": 0.106}, "rms_displacement_along_one_axis_at_0_K_Å": {"Mn": 0.043, "Sb": 0.039, "Se": 0.044}, "rms_displacement_by_axis_at_298_K_Å": {"Mn": {"a": 0.11, "b": 0.088, "c": 0.084}, "Sb": {"a": 0.132, "b": 0.086, "c": 0.09}, "Se": {"a": 0.111, "b": 0.1, "c": 0.105}}}, "ground_state": {"method": "r²SCAN+rVV10", "program": "dft", "energy_above_hull_meV_per_atom": 39, "magnetic_order": "antiferromagnetic", "kind_of_order_is_decided_in_this_method": false}, "notes_on_the_results": {"notes": ["The zone's boundary is listed only where a wave doubles the cell. The softest mode there has 63% of its kinetic energy on Se, 26% on Sb and 11% on Mn, and moves the atoms mostly along b.", "The spectrum has no gap wider than 6 cm⁻¹.", "The displacements are rough, since they rest on long waves that slide layers, chains or molecules past one another.", "The forces are those of its calculated antiferromagnetic order at 0 K.", "The remaining notes are on the crystal's structure and ground state.", "The magnetic order is undecided, since the lowest states are too close to rank with confidence."]}, "run_times": {"this_property": ["r²SCAN+rVV10 single point, 67 runs (spin-polarised): from 26 s (12 atoms, 320 k-points) to 2.7 min (12 atoms, 768 k-points) on 16 vCPUs, summing to 1.7 h.", "phonopy, phonon spectrum and thermal properties from given force constants (6 atoms): 2 s on 4 vCPUs (AMD EPYC).", "phonopy, phonon density of states from given force constants (6 atoms): 2 s on 4 vCPUs (AMD EPYC).", "phonopy, phonon dispersion from given force constants (6 atoms): 2 s on 4 vCPUs (AMD EPYC).", "Together these used 28 vCPU-hours."]}}